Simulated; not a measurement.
{"formula": "C13H24OS2", "space_group": "P2_1", "property": "spin–orbit splittings at the band edges", "method": {"name": "r²SCAN with spin–orbit coupling", "program": "dft", "known_error": "In our tests on 11 semiconductors with no atom heavier than tellurium, r²SCAN's split-off energies were typically 5% under the measured ones (in Carrier and Wei, arXiv:cond-mat/0403409), while its gaps are usually too narrow, and its spin splittings have had only one test against measurement (Sakano et al., arXiv:1205.3005)."}, "notes": ["The bands, and so the gap, were made self-consistent with spin–orbit coupling, with no atom moved.", "Coordinates of k are in the reciprocal axes of the conventional cell.", "The remaining notes are on the crystal's structure and ground state.", "In a crystal of molecules, the gap in r²SCAN+rVV10 was typically 35 to 45% narrower than by G₀W₀ in our tests."], "structure": {"cell": {"a": 7.872, "b": 6.598, "c": 12.738, "beta": 97.78}, "sites": [["C", "2a", 0.0534, 0, 0.3018], ["C", "2a", 0.0745, 0.8481, 0.3933], ["C", "2a", 0.1163, 0.6124, 0.6977], ["C", "2a", 0.1914, 0.4876, 0.0288], ["C", "2a", 0.2148, 0.1357, 0.3086], ["C", "2a", 0.2181, 0.3007, 0.3934], ["C", "2a", 0.2216, 0.3214, 0.951], ["C", "2a", 0.2612, 0.2281, 0.2043], ["C", "2a", 0.3386, 0.1527, 0.9991], ["C", "2a", 0.3912, 0.4067, 0.4136], ["C", "2a", 0.3818, 0.095, 0.6701], ["C", "2a", 0.4362, 0.3308, 0.2274], ["C", "2a", 0.4421, 0.496, 0.312], ["H", "2a", 0.0312, 0.2394, 0.6158], ["H", "2a", 0.0454, 0.9124, 0.2282], ["H", "2a", 0.0732, 0.9249, 0.4693], ["H", "2a", 0.1192, 0.6903, 0.6222], ["H", "2a", 0.0983, 0.2583, 0.9162], ["H", "2a", 0.1412, 0.7238, 0.7612], ["H", "2a", 0.0996, 0.5978, 0.9903], ["H", "2a", 0.118, 0.4126, 0.3687], ["H", "2a", 0.1944, 0.7638, 0.3968], ["H", "2a", 0.1869, 0.2322, 0.4664], ["H", "2a", 0.2221, 0.5038, 0.7069], ["H", "2a", 0.2826, 0.3872, 0.8866], ["H", "2a", 0.3077, 0.571, 0.0587], ["H", "2a", 0.324, 0.0344, 0.3332], ["H", "2a", 0.2844, 0.9876, 0.635], ["H", "2a", 0.3475, 0.0326, 0.9409], ["H", "2a", 0.3487, 0.6124, 0.2818], ["H", "2a", 0.3449, 0.1507, 0.7446], ["H", "2a", 0.3887, 0.5252, 0.4737], ["H", "2a", 0.382, 0.2247, 0.6168], ["H", "2a", 0.4687, 0.2054, 0.026], ["H", "2a", 0.4745, 0.3973, 0.1559], ["H", "2a", 0.4901, 0.2978, 0.4462], ["H", "2a", 0.4699, 0.7121, 0.7465], ["O", "2a", 0.4194, 0.8835, 0.1495], ["S", "2a", 0.0925, 0.3946, 0.1401], ["S", "2a", 0.2684, 0.0144, 0.109]], "relaxed_in": "r²SCAN+rVV10", "starting_structure": "a measured one from the Crystallography Open Database"}, "values": {"r²SCAN_gap_without_the_coupling_eV": 4.73, "r²SCAN_gap_with_the_coupling_eV": 4.73, "valence_top_at": "zone-boundary point k = (0.5, 0, 0)", "conduction_bottom_at": "near k = (0, 0.46, 0)", "valence_spin_splitting_meV": 0, "valence_spin_splitting_coefficient_α_eV_Å": "under 0.05", "conduction_spin_splitting_meV": 2}, "ground_state": {"method": "r²SCAN+rVV10", "program": "dft", "energy_above_hull_meV_per_atom": 85, "magnetic_order": "none"}, "notes_on_the_results": {"notes": ["Without the coupling, neither edge is a threefold level that lies clear of the other bands, so no split-off energy is given.", "Spins at the valence edge: the band's two branches lie within 1 meV of each other. Near the zone-boundary point k = (0.5, 0, 0) they have no splitting that is linear in k, or one with a coefficient under 0.05 eV Å. The fit gives about 0.008, which is too small to be resolved here.", "Spins at the conduction edge: the band's two branches lie 1.5 meV apart. The edge lies 0.040 Å⁻¹ from the zone-boundary point k = (0, 0.5, 0), where time reversal makes them meet, and 4.0 meV lower than the band there. That is more than the splitting, so the edge has been moved by something else, and no linear coefficient describes it.", "The remaining notes are on the crystal's structure and ground state.", "Its volume ends 5% smaller than in the measured structure from which it began. The calculation leaves out thermal and zero-point expansion."]}, "run_times": {"this_property": ["r²SCAN single point, 2 runs (80 atoms): 13 s (18 k-points) and 35 s (60 k-points) on 16 vCPUs (Intel Xeon).", "r²SCAN single point with band energies, 3 runs (80 atoms, 18 k-points): from 18 s (bands at 10 k-points) to 72 s (bands at 68 k-points) on 16 vCPUs (Intel Xeon), summing to 2.2 min.", "r²SCAN+SOC single point with band energies (80 atoms, 18 k-points, with a search for the band edges over many further k-points): 3.6 min on 16 vCPUs (Intel Xeon).", "Together these used 1.8 vCPU-hours."]}}